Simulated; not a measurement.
{"formula": "MoN", "space_group": "P6_3/mmc", "property": "band gap", "method": {"name": "HSE06, without phonons or spin–orbit coupling", "program": "dft", "known_error": "In our tests HSE06 closed several narrow gaps, of up to 0.3 eV, and an optical one of 0.75 eV. A zero can also be false where the real crystal has a lower symmetry."}, "notes": ["The calculation keeps the crystal's symmetry, so it could miss a gap that needs orbitals or charges to order, or atoms to pair."], "caution": "The crystal's structure or ground state is in some doubt; see the notes after the results.", "structure": {"cell": {"a": 2.846, "c": 11.391}, "sites": [["Mo", "2a", 0, 0, 0], ["Mo", "2b", 0, 0, 0.25], ["N", "4f", "1/3", "2/3", 0.1301]], "relaxed_in": "r²SCAN", "starting_structure": "a calculated one from the Materials Project"}, "values": {"band_gap_eV": 0.0}, "measured": ["Measured on MoN (hexagonal, ordered, P63mc): band gap 0 eV (a metal, no gap).", "Measured on MoN (P63mc): band gap 0 eV (a metal, no gap)."], "ground_state": {"method": "r²SCAN", "program": "dft", "energy_above_hull_meV_per_atom": 47, "band_gap_eV": 0.0, "magnetic_order": "none"}, "notes_on_the_results": {"notes": ["The remaining notes are on the crystal's structure and ground state.", "Another structure of this formula, a measured one (COD 1532798) in space group P6_3mc, lies 14 meV per atom below the crystal."]}, "run_times": {"this_property": ["HSE06 single point with band energies (8 atoms, 300 k-points, bands at 4 k-points): 29 s on 16 vCPUs (AMD EPYC).", "HSE06 single point (8 atoms, 300 k-points): 22 s on 16 vCPUs (AMD EPYC).", "Together these used 14 vCPU-minutes."]}}